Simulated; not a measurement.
{"fragment": "CH3CH2CH2CH3", "formula": "C4H10", "face": "Ni₂Al₃(10-11)", "about": "Part of a network of reactions for the thermal atomic layer deposition of Ni2Al3 on itself. The slab was cut from the crystal at rev-vdW-DF2's lattice (a = 4.023, c = 4.895 Å), and is 8.5 Å thick, with its lowest 56% of atoms held and Al outermost. In rev-vdW-DF2 it had the lowest surface energy of 27 endings of 9 low-index faces that aren't polar, each in its smallest cell, at chemical potentials midway between those of the film's equilibria with its two neighbouring solids. In rev-vdW-DF2's tests of this slab with Cl, CO and an adatom, a finer k-mesh than the energies' moved an energy of adsorption by up to 0.01 eV (0.9%), a wider cell (where the site was the same) by 0.01 eV (0.9%), and more held layers by 0.04 eV (2.9%), where the percentages are of those energies' mean size.", "method": "Plane-wave PAW DFT. rev-vdW-DF2 made the structures and vibrations, from starts that learned potentials proposed, and r²SCAN+rVV10, optB88-vdW and RPBE are single points on those structures. optB88-vdW is close kin to rev-vdW-DF2, so their agreement shows little, and RPBE has no dispersion, so it binds large fragments too weakly. A star marks what is adsorbed. Each fragment is alone in its cell on a clean face, where a film that grows is crowded and rough. Energies are electronic, with no zero-point energy unless they say so. The slab is Al60Ni30, with its lowest 50 atoms held, in a cell of 1.21 nm² by 27.5 Å, with a dipole correction. Its k-mesh is 2×2 shifted for structures and 3×3 for energies, which are extrapolated from a Gaussian smearing of 0.2 eV. Each energy had a search for lower electronic states. rev-vdW-DF2's also tested for a magnet, and the other methods have spin only where it found one. Free molecules and solids were relaxed in rev-vdW-DF2 too, in cells and meshes of their own, and each method has one cutoff for them and the slab. Atoms count as bonded within 1.22 times the sum of their covalent radii plus 0.1 Å, and hollows of different stacking aren't told apart. Wavenumbers are with the slab held still, so by the reduced mass the stretch of a bond to one of its atoms is too low, by up to about half where that atom is much the lighter.", "search": "The learned potential PET-MAD relaxed 112 starts, which were made by docking it at random sites. It then tried 64 changes to the lowest. Another learned potential relaxed 144 more starts. DFT relaxed 5 of the proposed structures.", "known_errors": ["Against 9 binding energies of H, O and small molecules on Ru, Rh and Ir, derived from measurements, the mean absolute error was 0.33 eV (29% of the mean size) in rev-vdW-DF2, 0.49 (43%) in r²SCAN+rVV10, 0.33 (29%) in optB88-vdW and 0.29 (25%) in RPBE. In rev-vdW-DF2, all of them were too strong. RPBE's error is mostly that of NH₃ and two alkanes, which it binds too weakly or not at all. In rev-vdW-DF2, 7 differences between them of over 0.2 eV (0.61 on average) were 25% off, and 100% had the right sign. So rev-vdW-DF2 missed our pass mark (0.2 eV and 25%, with differences under 50% off and 85% right in sign). Trends between faces are barely tested. No measured case had a halogen, a precursor or a large ligand, or was on Mo or a compound.", "A random 75 early fragments were searched again, about three times as hard and from another seed. In rev-vdW-DF2 that found a state over 0.1 eV lower (3% of a mean formation energy) in 6 of them, by at most 0.8 eV. The larger ones among them had had about 50 to 65 starts on PET-MAD, where later ones have 112."], "adsorption_energy_eV": {"reaction": "CH3CH2CH2CH3(g) → CH3CH2CH2CH3*", "rev-vdW-DF2": -0.39, "r²SCAN+rVV10": -0.39, "optB88-vdW": -0.47, "RPBE": 0.17, "range": "0.64 eV, 180% of their mean size (0.08 eV without RPBE)", "signs": "differ, but only by RPBE's"}, "formation_energy_eV": {"reaction": "4 CH4(g) → CH3CH2CH2CH3* + 3 H2(g)", "rev-vdW-DF2": 1.56, "r²SCAN+rVV10": 1.83, "optB88-vdW": 1.49, "RPBE": 2.56, "range": "1.07 eV, 58% of their mean size (0.34 eV without RPBE)", "signs": "agree"}, "desorption": {"about": "Whole, by detailed balance with an ideal gas, assuming that every collision sticks with no barrier, on 15 sites a nm². It may react sooner. The adsorbate's atoms vibrate harmonically on a rigid slab, with imaginary modes and those under 50 cm⁻¹ raised to that, which understates the entropy of what is loosely bound.", "°C": [200, 300, 400], "rev-vdW-DF2_zero_point_change_on_adsorbing_eV": -0.01, "free_energy_of_adsorption_at_10_Pa_eV": {"rev-vdW-DF2": [0.69, 0.91, 1.12], "r²SCAN+rVV10": [0.69, 0.91, 1.12], "optB88-vdW": [0.61, 0.83, 1.04]}, "log10_rate_constant_per_s": {"rev-vdW-DF2": [11.4, 12.0, 12.3], "r²SCAN+rVV10": [11.4, 12.0, 12.4], "optB88-vdW": [10.5, 11.3, 11.7], "range": [0.9, 0.7, 0.7]}, "unbound_at_this_structure_or_too_weakly_bound_for_a_rate_in": ["RPBE"]}, "in_rev-vdW-DF2": {"bonded": "no bond to the slab", "bonds_to_the_slab_Å": "none, and the nearest contact is 2.62 Å", "own_bonds_Å": {"C1–C5": 1.52, "C5–C8": 1.53, "C8–C11": 1.53}, "bader_charge_e": -0.1, "bader_charges_e": {"C1": 0.02, "C5": 0.05, "C8": 0.05, "C11": 0.02}, "work_function_eV": {"clean": 3.87, "with_it": 3.63}, "largest_move_of_a_slab_atom_Å": 0.04, "wavenumbers_cm-1": "14i 26 29 47 56 83 139 222 256 260 418 696 773 825 921 949 1000 1047 1133 1153 1233 1271 1277 1338 1355 1356 1406 1423 1431 1432 1444 1447 2803 2885 2888 2890 2927 2939 2966 2970 2998 3006", "poses_and_their_eV_above_it_on_the_structures_mesh": [["no bond to the slab", 0.0], ["no bond to the slab", 0.02]], "structure_Å": "C1 0.00 0.00 3.51; H2 -0.61 -0.53 2.76; H3 -0.09 1.08 3.31; H4 -0.45 -0.21 4.49; C5 1.45 -0.46 3.46; H6 2.05 0.08 4.21; H7 1.90 -0.18 2.48; C8 1.62 -1.97 3.66; H9 1.21 -2.25 4.65; H10 1.01 -2.50 2.91; C11 3.07 -2.42 3.55; H12 3.70 -1.95 4.32; H13 3.50 -2.14 2.57; H14 3.17 -3.51 3.66"}, "run_times": ["a search for a fragment's poses with the learned potential PET-MAD (104 atoms): 991 s on 16 vCPUs (Intel Xeon).", "relaxations with a learned potential, and not DFT (104 atoms): 27 s on one shared H100.", "rev-vdW-DF2 relaxation of a slab, 6 runs (90 to 104 atoms): 31 to 440 s each on 16 vCPUs (AMD EPYC, Intel Xeon).", "rev-vdW-DF2 single point on a slab, with a search for lower electronic states, 3 runs (90 to 104 atoms): 22 to 587 s each on 16 vCPUs (AMD EPYC, Intel Xeon).", "r²SCAN+rVV10 single point on a slab, with a search for lower electronic states, 2 runs (90 to 104 atoms): 132 to 209 s each on 16 vCPUs (AMD EPYC, Intel Xeon).", "optB88-vdW single point on a slab, with a search for lower electronic states, 2 runs (90 to 104 atoms): 96 to 123 s each on 16 vCPUs (Intel Xeon).", "RPBE single point on a slab, with a search for lower electronic states, 2 runs (90 to 104 atoms): 127 to 205 s each on 16 vCPUs (Intel Xeon).", "rev-vdW-DF2 force constants of an adsorbate by finite differences in the DFT code, 3 runs (104 atoms): 478 to 2,728 s each on 16 vCPUs (AMD EPYC, Intel Xeon)."]}